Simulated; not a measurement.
{"formula": "VPd6Tl", "space_group": "P4/mmm", "property": "Bader charges", "method": {"name": "r²SCAN, with Bader's analysis of the density", "program": "our DFT code", "known_error": "In our tests on over 100 crystals, our DFT code's and VASP's mean charges of an element differed by 0.01 e in the median, and by about 0.3 e at most, in perchlorates, where our DFT code's match a calculation with all the electrons."}, "notes": ["Sites are numbered by element in the order of the structure's list, and are given only where an element's atoms differ by 0.05 e or more.", "A Bader charge is not an oxidation state: in a salt it's usually smaller, and in an alloy it also counts how the atoms share the space.", "Our own script averages the atoms' charges, and gives any maximum of the density on a bond between two like atoms of a non-metal or metalloid to those atoms.", "Electrons between the atoms, as in an electride, count as an atom's unless the density has a maximum there.", "The values leave out spin–orbit coupling.", "The remaining notes are on the crystal's structure and ground state.", "r²SCAN can give a metal moments that are too large, or that the real one lacks, and can choose the wrong order."], "values": {"mean_charges_e": {"V": 1.31, "Pd": -0.29, "Tl": 0.43}, "charges_of_unlike_sites_e": {"Pd1": -0.34, "Pd2": -0.18, "Pd3": -0.31}, "mean_basin_volumes_Å3": {"V": 10.1, "Pd": 16.1, "Tl": 17.3}}, "structure": {"cell": {"a": 3.951, "c": 7.961}, "sites": [["V", "1a", 0, 0, 0], ["Pd", "1c", 0.5, 0.5, 0], ["Pd", "1d", 0.5, 0.5, 0.5], ["Pd", "4i", 0, 0.5, 0.2335], ["Tl", "1b", 0, 0, 0.5]], "relaxed_in": "r²SCAN", "starting_structure": "a calculated one from the Alexandria database"}, "ground_state": {"method": "r²SCAN", "program": "our DFT code", "energy_above_hull_meV_per_atom": 0, "magnetic_order": "antiferromagnetic"}, "run_times": {"this_property": ["Our DFT code, r²SCAN single point with Bader charges (16 atoms, 392 k-points, spin-polarised): 80 s on 16 vCPUs (Intel Xeon)."]}}